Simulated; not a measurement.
{"formula": "Sr2Mg3Zn6", "space_group": "Cmmm", "property": "relaxed structure and formation energy", "method": {"name": "r²SCAN", "program": "dft", "known_error": "On alloys and other crystals with few anions or none in our tests, it missed measured formation enthalpies by 0.05 eV per atom and volumes by 1.5% on average. Its competing phases and elements may have used any of our builds. Put on one zero, their energies agreed within 0.13 meV per atom in nine of ten, but about one magnetic run in fifty ended in another state."}, "notes": ["A learned potential took the relaxation's first steps, and DFT finished it. No distortion of lower symmetry was looked for, except any that an order of spins or orbitals brings, so the crystal may be unstable against one.", "The hull is built from a list of measured and predicted phases of these elements, in the same method. Most of those were relaxed by a learned potential and then loosely by DFT, which in a few left the potential's cell as it was.", "The states at the Fermi level are averaged over about 0.1 eV.", "A label such as Mg1 counts that element's sites, in the structure's order.", "The formation energy is relative to fcc Sr (ferromagnetic in r²SCAN, unlike the real metal; the moments lower that metal by about 8 meV per Sr atom), hcp Mg and hcp Zn.", "Our list of phases has no other structure of this formula, so none was compared."], "structure": {"cell": {"a": 9.782, "b": 11.861, "c": 4.467}, "sites": [["Sr", "4i", 0, 0.2113, 0], ["Mg", "2c", 0.5, 0, 0.5], ["Mg", "4g", 0.2925, 0, 0], ["Zn", "4h", 0.1212, 0, 0.5], ["Zn", "8q", 0.2123, 0.3461, 0.5]], "relaxed_in": "r²SCAN", "before_relaxation": {"source": "a calculated one from the Alexandria database", "space_group": "Cmmm", "cell": {"a": 9.879, "b": 12.153, "c": 4.428}, "sites": [["Sr", "4i", 0, 0.2105, 0], ["Mg", "2c", 0.5, 0, 0.5], ["Mg", "4g", 0.2936, 0, 0], ["Zn", "4h", 0.122, 0, 0.5], ["Zn", "8q", 0.2095, 0.345, 0.5]]}}, "values": {"formation_energy_eV_per_atom": -0.129, "energy_above_hull_meV_per_atom": 75, "cohesive_energy_eV_per_atom": 1.72, "band_gap_eV": 0.0, "states_at_fermi_level_per_eV_per_atom": 0.48, "unenhanced_sommerfeld_coefficient_mJ_per_K2_per_mol_of_atoms": 1.12, "density_g_per_cm3": 4.1, "volume_Å3_per_atom": 23.56, "magnetic_order": "none", "dimensions_of_bonding": 3, "is_polar": false, "nearest_neighbours_Å": {"Zn–Zn": 2.37, "Mg–Zn": 2.77, "Sr–Zn": 3.44}, "neighbours": {"Sr": "12 Zn (4 at 3.44, 4 at 3.56 and 4 at 3.66 Å) and 6 Mg (2 at 3.80, 2 at 3.98 and 2 at 4.09 Å)", "Mg1": "4 Zn at 2.77 Å and 4 Mg at 3.02 Å", "Mg2": "6 Zn (2 at 2.79 and 4 at 2.88 Å), 2 Mg at 3.02 Å and 4 Sr (2 at 3.80 and 2 at 3.98 Å)", "Zn1": "3 Zn (1 at 2.37 and 2 at 2.45 Å), 2 Mg at 2.79 Å and 4 Sr at 3.56 Å", "Zn2": "2 Zn at 2.40 and 2.45 Å (120° apart), 3 Mg (1 at 2.77 and 2 at 2.88 Å) and 4 Sr (2 at 3.44 and 2 at 3.66 Å) [1 more Zn at 3.65 Å]"}, "lowest_mixture_of_other_formulas": [{"formula": "SrMgZn5", "space_group": "Pnma", "share_of_atoms": 0.636, "formation_energy_eV_per_atom": -0.232, "structure_is_by_analogy": true}, {"formula": "SrMg2Zn", "space_group": "Cmcm", "share_of_atoms": 0.364, "formation_energy_eV_per_atom": -0.156, "structure_is_from": "Alexandria"}], "energy_above_that_mixture_meV_per_atom": 75}, "notes_on_the_results": {"notes": ["No lower state came from starting with parallel spins."]}, "run_times": {"relaxation_and_ground_state": ["The learned potential PET-MAD, first guess at the structure, which DFT may not use (11 atoms): 11 s on 4 vCPUs (Intel Xeon).", "r²SCAN single point, 5 runs (11 atoms): from 10 s (120 k-points, light settings) to 20 s (40 k-points, spin-polarised) on 4 vCPUs, summing to 69 s.", "r²SCAN relaxation, 2 runs (11 atoms): 13 s (168 k-points, 9 steps) and 16 s (350 k-points, 5 steps) on 16 vCPUs.", "r²SCAN single point with band energies (11 atoms, 160 k-points, bands at 166 k-points): 9 s on 16 vCPUs (AMD EPYC).", "Together these used 15 vCPU-minutes."]}}